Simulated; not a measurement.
{"formula": "Fe4Ir3Pd", "space_group": "Pmmm", "property": "relaxed structure and formation energy", "method": {"name": "r²SCAN", "program": "dft", "known_error": "On magnetic metals in our tests, it missed measured formation enthalpies by 0.08 eV per atom and volumes by 2% on average. Its competing phases and elements may have used any of our builds. Put on one zero, their energies agreed within 0.13 meV per atom in nine of ten, but about one magnetic run in fifty ended in another state."}, "notes": ["A learned potential took the relaxation's first steps, and DFT finished it. No distortion of lower symmetry was looked for, except any that an order of spins or orbitals brings, so the crystal may be unstable against one.", "The values with spin–orbit coupling rest on a further run, with no atom moved and the spins started along c. All the others leave it out.", "The hull is built from a list of measured and predicted phases of these elements, in the same method. Most of those were relaxed by a learned potential and then loosely by DFT, which in a few left the potential's cell as it was.", "In our tests the cohesive energies of 22 transition metals missed by 0.4 eV per atom on average, and a compound carries its elements' errors in proportion.", "The states at the Fermi level are averaged over about 0.1 eV.", "A label such as Fe1 counts that element's sites, in the structure's order.", "The formation energy is relative to ferromagnetic bcc Fe, fcc Ir and fcc Pd (ferromagnetic in r²SCAN, unlike the real metal; the moments lower that metal by about 10 meV per Pd atom).", "Our list of phases has no other structure of this formula, so none was compared.", "r²SCAN puts the magnetic metals Cr, Fe and Co too low in energy beside many of their compounds, so one that has been made can seem unstable, most of all where that element is among its competing phases. In our tests, the formation energies of CoSb, Co₂P, Zr₂Co, HfCo₂, FeGe, FeSi and Cr₃Si lay about 0.1 to 0.2 eV per atom above measured ones, but those of Pt's alloys with Cr or Fe (CrPt₃, FePt, FePt₃ and Fe₃Pt) lay about as far below.", "r²SCAN can give a metal moments that are too large, or that the real one lacks, and can choose the wrong order."], "structure": {"cell": {"a": 3.407, "b": 3.973, "c": 7.931}, "sites": [["Fe", "1a", 0, 0, 0], ["Fe", "1c", 0, 0, 0.5], ["Fe", "2r", 0, 0.5, 0.2448], ["Ir", "1f", 0.5, 0.5, 0], ["Ir", "2s", 0.5, 0, 0.2501], ["Pd", "1h", 0.5, 0.5, 0.5]], "relaxed_in": "r²SCAN", "before_relaxation": {"source": "a calculated one from the Alexandria database", "space_group": "Pmmm", "cell": {"a": 3.678, "b": 3.805, "c": 7.586}, "sites": [["Fe", "1a", 0, 0, 0], ["Fe", "1c", 0, 0, 0.5], ["Fe", "2r", 0, 0.5, 0.2437], ["Ir", "1f", 0.5, 0.5, 0], ["Ir", "2s", 0.5, 0, 0.2471], ["Pd", "1h", 0.5, 0.5, 0.5]]}}, "values": {"formation_energy_eV_per_atom": -0.16, "energy_above_hull_meV_per_atom": 28, "cohesive_energy_eV_per_atom": 5.68, "band_gap_eV": 0.0, "states_at_fermi_level_per_eV_per_atom": 0.46, "unenhanced_sommerfeld_coefficient_mJ_per_K2_per_mol_of_atoms": 1.09, "density_g_per_cm3": 14.02, "volume_Å3_per_atom": 13.42, "magnetic_order": "antiferromagnetic", "kind_of_order_is_decided_in_this_method": true, "net_moment_μB_per_formula_unit": 0.0, "formation_energy_with_spin_orbit_eV_per_atom": -0.155, "band_gap_with_spin_orbit_eV": 0.0, "states_at_fermi_level_with_spin_orbit_per_eV_per_atom": 0.48, "dimensions_of_bonding": 3, "is_polar": false, "nearest_neighbours_Å": {"Fe–Ir": 2.58, "Fe–Pd": 2.62}, "neighbours": {"Fe1": "8 Ir (4 at 2.61 and 4 at 2.62 Å) and 4 Fe at 2.78 Å [cuboctahedron]", "Fe2": "4 Ir at 2.61 Å, 4 Pd at 2.62 Å and 4 Fe at 2.84 Å [cuboctahedron]", "Fe3": "6 Ir (2 at 2.58 and 4 at 2.62 Å), 2 Pd at 2.65 Å and 4 Fe (2 at 2.78 and 2 at 2.84 Å) [cuboctahedron]", "Ir1": "8 Fe (4 at 2.58 and 4 at 2.62 Å) and 4 Ir at 2.81 Å [cuboctahedron]", "Ir2": "8 Fe (4 at 2.61 and 4 at 2.62 Å), 2 Pd at 2.81 Å and 2 Ir at 2.81 Å [cuboctahedron]", "Pd": "8 Fe (4 at 2.62 and 4 at 2.65 Å) and 4 Ir at 2.81 Å [cuboctahedron]"}, "shortest_distances_of_other_pairs_Å": {"Pd–Pd": 3.41}, "lowest_mixture_of_other_formulas": [{"formula": "FeIr", "space_group": "Pm-3m", "share_of_atoms": 0.688, "formation_energy_eV_per_atom": -0.2, "structure_is_by_analogy": true}, {"formula": "FePd2", "space_group": "I4/mmm", "share_of_atoms": 0.188, "formation_energy_eV_per_atom": -0.161, "structure_is_from": "Alexandria"}, {"formula": "Fe3Ir", "space_group": "P4/mmm", "share_of_atoms": 0.125, "formation_energy_eV_per_atom": -0.164, "structure_is_by_analogy": true}], "energy_above_that_mixture_meV_per_atom": 28}, "run_times": {"relaxation_and_ground_state": ["The learned potential PET-OMat, first guess at the structure, which DFT may not use (8 atoms): 9 s on 4 vCPUs (AMD EPYC).", "r²SCAN single point, 21 runs: from 10 s (8 atoms, 288 k-points, light settings) to 19 s (8 atoms, 288 k-points, spin-polarised, light settings) on 4 vCPUs, summing to 5.0 min.", "r²SCAN single point, 25 runs (spin-polarised): from 8 s (16 atoms, 144 k-points, light settings) to 31 s (16 atoms, 400 k-points) on 16 vCPUs (AMD EPYC), summing to 6.8 min.", "r²SCAN relaxation, 9 runs (spin-polarised): from 14 s (8 atoms, 324 k-points, 5 steps) to 38 s (16 atoms, 400 k-points, 4 steps) on 16 vCPUs (AMD EPYC), summing to 4.0 min.", "r²SCAN single point with band energies (16 atoms, 400 k-points, bands at 198 k-points, spin-polarised): 58 s on 16 vCPUs (AMD EPYC).", "r²SCAN single point with density of states (16 atoms, 108 k-points, 864-point k-mesh for the density of states, spin-polarised): 26 s on 16 vCPUs (AMD EPYC).", "r²SCAN+SOC single point with density of states (16 atoms, 108 k-points, 864-point k-mesh for the density of states): 2.1 min on 16 vCPUs (AMD EPYC).", "Together these used 4.1 vCPU-hours."]}}